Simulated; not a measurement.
{"formula": "SnS", "space_group": "I4/m", "property": "spin–orbit splittings at the band edges", "method": {"name": "r²SCAN with spin–orbit coupling", "program": "dft", "known_error": "In our tests on 11 semiconductors with no atom heavier than tellurium, r²SCAN's split-off energies were typically 5% under the measured ones (in Carrier and Wei, arXiv:cond-mat/0403409), while its gaps are usually too narrow, and its spin splittings have had only one test against measurement (Sakano et al., arXiv:1205.3005)."}, "notes": ["The bands, and so the gap, were made self-consistent with spin–orbit coupling, with no atom moved.", "The crystal has an inversion, which with time reversal keeps every level twofold, so no band's spins are split.", "Coordinates of k are in the reciprocal axes of the conventional cell."], "caution": "The crystal's structure or ground state is in some doubt; see the notes after the results.", "values": {"r²SCAN_gap_without_the_coupling_eV": 1.04, "r²SCAN_gap_with_the_coupling_eV": 1.03, "valence_top_at": "Γ", "conduction_bottom_at": "near k = (0.42, 0.17, 0.4)", "valence_spin_splitting_meV": 0, "valence_spin_splitting_coefficient_α_eV_Å": 0, "conduction_spin_splitting_meV": 0, "conduction_spin_splitting_coefficient_α_eV_Å": 0}, "measured": ["Measured on SnS (Pnma): band gap 1.06 eV (single crystal, XPS and inverse photoemission).", "Measured on SnS (orthorhombic, Pnma): band gap 1.08 eV.", "Measured on SnS (phase not stated): band gap 1.11 eV (77 K, optical absorption)."], "structure": {"cell": {"a": 11.189, "c": 3.728}, "sites": [["Sn", "8h", 0.1028, 0.2187, 0], ["S", "8h", 0.1359, 0.6634, 0]], "relaxed_in": "r²SCAN+rVV10", "starting_structure": "a calculated one from the Alexandria database"}, "ground_state": {"method": "r²SCAN+rVV10", "program": "dft", "energy_above_hull_meV_per_atom": 112, "magnetic_order": "none"}, "notes_on_the_results": {"notes": ["Without the coupling, neither edge is a threefold level that lies clear of the other bands, so no split-off energy is given.", "The remaining notes are on the crystal's structure and ground state.", "The crystal lies 112 meV per atom above another structure of this formula, a measured one (COD 8104281) in space group Pnma.", "At its size, the gap in r²SCAN+rVV10 is typically 20 to 40% too narrow, by our tests, and can be under half the real one."]}, "run_times": {"this_property": ["r²SCAN single point, 2 runs (8 atoms): 4 s (48 k-points) and 6 s (160 k-points) on 4 vCPUs (AMD EPYC).", "r²SCAN single point with band energies, 3 runs (8 atoms, 48 k-points): from 4 s (bands at 15 k-points) to 10 s (bands at 68 k-points) on 4 vCPUs (AMD EPYC), summing to 22 s.", "r²SCAN+SOC single point with band energies (8 atoms, 48 k-points, with a search for the band edges over many further k-points): 5 s on 16 vCPUs (AMD EPYC).", "Together these used 3.5 vCPU-minutes."]}}